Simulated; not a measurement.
{"formula": "MgAgIn", "space_group": "P-6m2", "property": "plasma frequency and Fermi velocity", "method": {"name": "r²SCAN", "program": "The DFT code and BoltzTraP2 26.3.1", "known_error": "In our tests on 28 metals, its plasma frequencies missed the measured ones by 13% in the median and were mostly too high, most of all in the magnets Fe and FeSn, at 1.7 and 2.6 times the measured."}, "notes": ["BoltzTraP2 interpolated the bands from 600 irreducible k-points. The sums over the Fermi surface are at 300 K, without spin–orbit coupling. The plasma frequency is Drude's, unscreened. All electrons are taken to have one mean free path λ, which isn't calculated. Correlations that make electrons heavier are left out."], "structure": {"cell": {"a": 4.754, "c": 3.188}, "sites": [["Mg", "1a", 0, 0, 0], ["Ag", "1d", "1/3", "2/3", 0.5], ["In", "1f", "2/3", "1/3", 0.5]], "relaxed_in": "r²SCAN", "starting_structure": "a guess, made by putting other elements into a known structure and scaling its cell"}, "values": {"plasma_frequency_eV": 6.84, "rms_fermi_velocity_1e5_m_per_s": 11.6, "resistivity_times_mean_free_path_1e-16_ohm_m2": 12.8, "lowest_plasma_frequency_eV": 6.45, "highest_plasma_frequency_eV": 7.57, "resistivity_times_mean_free_path_along_best_axis_1e-16_ohm_m2": 10.6, "resistivity_times_mean_free_path_along_worst_axis_1e-16_ohm_m2": 14.2}, "ground_state": {"method": "r²SCAN", "program": "dft", "energy_above_hull_meV_per_atom": 54, "magnetic_order": "none"}, "notes_on_the_results": {"notes": ["The plasma frequency is 6.45 eV in the ab plane and 7.57 along c, with a root mean square of 6.84. On their own k-mesh, these sums have 0.28 states per eV and atom at the Fermi level.", "The resistivity times λ is 14.2 × 10⁻¹⁶ Ω m² in the ab plane and 10.6 along c, with a harmonic mean of 12.8.", "The remaining notes are on the crystal's structure and ground state.", "The crystal lies 54 meV per atom above another structure of this formula, one from Alexandria in space group P-62m."]}, "run_times": {"this_property": ["r²SCAN single point with band energies, 5 runs (3 atoms, 768 k-points): from 9 s (bands at 264 k-points) to 27 s (bands at 112 k-points) on 4 vCPUs (Intel Xeon), summing to 84 s.", "BoltzTraP2, band interpolation and Boltzmann transport, 3 runs (3 atoms, 4 bands): from 9 s (112 irreducible k-points) to 12 s (600 irreducible k-points) on 4 vCPUs (AMD EPYC), summing to 31 s.", "Together these used 7.7 vCPU-minutes."]}}